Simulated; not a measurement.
{"formula": "ErZnAsO", "space_group": "P4/nmm", "property": "elastic stiffness", "method": {"name": "r²SCAN, from the stresses under strains of about 1% with the atoms relaxed, at 0 K", "program": "our DFT code", "known_error": "In our tests of r²SCAN on semiconductors and insulators without moments, the bulk modulus was typically 6% from the measured one (167 crystals), and the shear modulus 4%, mostly too high (57)."}, "notes": ["The constants are the independent ones, in Voigt's notation, with x along a and y in the plane of a and b.", "The first three moduli are a polycrystal's, as Hill's means of Reuss's and Voigt's bounds, and they give the sound speeds and the Debye temperature. The hydrostatic bulk modulus is a single crystal's, in the limit of zero pressure. The minimum conductivity is Cahill's estimate of what vibrations alone would carry in the same solid fully disordered, at high temperature, and isn't the crystal's.", "An elastically stable crystal can still have unstable vibrations.", "With 4f held in the core, any softening from those electrons' order or their response to a strain is left out. In our tests on 19 such crystals of trivalent lanthanides, eight of them elements, the bulk modulus was typically 4% from the measured one.", "The remaining notes are on the crystal's structure and ground state.", "Er is calculated as trivalent, with its 4f electrons held in the core, so their moment and levels are left out. Its PAW file is pslibrary's, regenerated with an added f projector that was set by agreement with VASP.", "The gap in r²SCAN is typically 20 to 30% too narrow, by our tests."], "values": {"bulk_modulus_GPa": 87.0, "shear_modulus_GPa": 40.2, "young_modulus_GPa": 104, "poisson_ratio": 0.3, "elastically_stable": true, "elastic_constants_GPa": {"C11": 207, "C12": 38.9, "C13": 44.3, "C33": 130, "C44": 21.8, "C66": 45.9}, "density_g_per_cm3": 8.01, "hydrostatic_bulk_modulus_GPa": 85.2, "bulk_modulus_bounds_GPa": [85.2, 88.7], "shear_modulus_bounds_GPa": [34.7, 45.6], "universal_anisotropy_index": 1.6, "bulk_over_shear_modulus": 2.17, "young_moduli_along_x_y_z_GPa": [189, 189, 114], "linear_compressibilities_along_x_y_z_per_TPa": [3.05, 3.05, 5.62], "longitudinal_sound_speed_km_per_s": 4.19, "transverse_sound_speed_km_per_s": 2.24, "mean_sound_speed_km_per_s": 2.5, "debye_temperature_K": 291, "minimum_lattice_thermal_conductivity_W_per_m_K": 0.74}, "structure": {"origin_choice": 2, "cell": {"a": 3.901, "c": 8.821}, "sites": [["Er", "2c", 0.25, 0.25, 0.3799], ["Zn", "2a", 0.75, 0.25, 0], ["As", "2c", 0.25, 0.25, 0.817], ["O", "2b", 0.75, 0.25, 0.5]], "relaxed_in": "r²SCAN", "starting_structure": "a calculated one from the Materials Project"}, "ground_state": {"method": "r²SCAN", "program": "our DFT code", "energy_above_hull_meV_per_atom": 0, "magnetic_order_without_4f_moments": "none"}, "run_times": {"this_property": ["Our DFT code, r²SCAN relaxation in a fixed cell for the elastic constants, 5 runs (8 atoms, 128 k-points): from 11 s (2 steps) to 29 s (4 steps) on 4 vCPUs (AMD EPYC), summing to 1.8 min."]}}